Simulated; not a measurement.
{"formula": "HfTi5C5", "space_group": "C2/m", "property": "surface energy and work function", "of": {"face": "(2 0 -1)", "terminations": ["Ti, with HfC3 at 0.11 Å beneath it as cut", "Ti3C2, with Ti at 2.09 Å beneath it as cut"]}, "method": {"name": "r²SCAN on a slab", "program": "dft", "known_error": "In our r²SCAN tests, work functions were 0.2 eV too low on average and up to 0.7 (37 faces of 16 crystals), and five elements' mean surface energies within 21% of measurement; compounds' are untested."}, "notes": ["The surface stress is rough: in our test on one face of a metal, it went from 0.8 to 1.9 N/m with the mesh and the thickness.", "The cut breaks 27.6 Ti–Ti (2.99 to 3.25 Å), 13.8 Hf–Ti (3.06 to 3.11 Å), 13.8 Ti–C (2.04 to 2.23 Å) and 3.5 Hf–C (2.25 Å) bonds per nm², for the two new faces together.", "The slab's two sides differ, so its energy and stress are their means, and any pair of numbers is in the order of the terminations.", "The slab is bare and stoichiometric. A learned potential (PET-OMat) chose its cut and starting positions, from which r²SCAN relaxed it, with its middle held. A reconstruction may have been missed, and no other thickness was tried.", "The values leave out spin–orbit coupling."], "values": {"mean_surface_energy_J_per_m2": 2.01, "work_function_eV": [3.77, 3.89], "mean_tensile_surface_stress_averaged_over_directions_N_per_m": 3.1, "outer_atoms_move_out_from_slab_middle_A": [{"Ti": -0.11}, {"C": 0.07, "Ti": -0.11}]}, "structure": {"cell": {"a": 9.813, "b": 4.397, "c": 6.217, "beta": 108.45}, "sites": [["Hf", "2a", 0, 0, 0], ["Ti", "2c", 0, 0, 0.5], ["Ti", "4i", 0.3226, 0, 0.6693], ["Ti", "4i", 0.3287, 0, 0.1532], ["C", "2b", 0, 0.5, 0], ["C", "4i", 0.1696, 0, 0.8277], ["C", "4i", 0.1704, 0, 0.3435]], "relaxed_in": "r²SCAN", "starting_structure": "a calculated one from the Alexandria database", "slab": {"atoms": 33, "thickness_A": 13.2, "surface_cell": {"a": 4.4, "b": 6.95, "gamma": 71.5}}}, "ground_state": {"method": "r²SCAN", "program": "dft", "energy_above_hull_meV_per_atom": 75, "magnetic_order": "none"}, "run_times": {"this_property": ["The learned potential PET-OMat, first guess at the structure, which DFT may not use (11 atoms): 14 s on 4 vCPUs (AMD EPYC).", "The learned potential PET-OMat, screening and relaxations of candidate slabs, 3 runs (at most 112 atoms): from 46 s (1 face) to 3.0 min (15 faces) on 16 vCPUs, summing to 5.0 min.", "r²SCAN relaxation in a fixed cell, 4 runs (cell with vacuum): from 55 s (55 atoms, 24 k-points, 5 steps) to 1.7 min (44 atoms, 36 k-points, 6 steps) on 16 vCPUs (Intel Xeon), summing to 5.1 min.", "r²SCAN single point, 8 runs: from 30 s (11 atoms, 1,620 k-points) to 2.3 min (33 atoms, 104 k-points, cell with vacuum) on 16 vCPUs (Intel Xeon), summing to 9.2 min.", "Together these used 5.2 vCPU-hours.", "These runs were for 4 cuts of its faces together."]}}